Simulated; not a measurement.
{"formula": "K4SnSiS6", "space_group": "P1", "property": "spin–orbit splittings at the band edges", "method": {"name": "r²SCAN with spin–orbit coupling", "program": "dft", "known_error": "In our tests on 11 semiconductors with no atom heavier than tellurium, r²SCAN's split-off energies were typically 5% under the measured ones (in Carrier and Wei, arXiv:cond-mat/0403409), while its gaps are usually too narrow, and its spin splittings have had only one test against measurement (Sakano et al., arXiv:1205.3005)."}, "notes": ["The bands, and so the gap, were made self-consistent with spin–orbit coupling, with no atom moved.", "Coordinates of k are in the reciprocal axes of the conventional cell.", "The remaining notes are on the crystal's structure and ground state.", "The gap in r²SCAN+rVV10 is typically 20 to 30% too narrow, by our tests."], "values": {"r²SCAN_gap_without_the_coupling_eV": 2.91, "r²SCAN_gap_with_the_coupling_eV": 2.9, "valence_top_at": "near k = (0.06, 0.4, 0.37)", "conduction_bottom_at": "Γ", "valence_spin_splitting_meV": 14, "conduction_spin_splitting_meV": 0, "conduction_spin_splitting_coefficient_α_eV_Å": "under 0.05"}, "structure": {"cell": {"a": 6.626, "b": 7.218, "c": 8.151, "alpha": 74.72, "beta": 71.91, "gamma": 66.56}, "sites": [["K", "1a", 0, 0, 0], ["K", "1a", 0.1807, 0.4104, 0.2538], ["K", "1a", 0.4489, 0.7441, 0.431], ["K", "1a", 0.7489, 0.6588, 0.8114], ["Sn", "1a", 0.4592, 0.2615, 0.8101], ["Si", "1a", 0.7402, 0.1398, 0.4331], ["S", "1a", 0.2525, 0.6026, 0.8415], ["S", "1a", 0.3964, 0.1488, 0.5761], ["S", "1a", 0.4701, 0.0062, 0.0545], ["S", "1a", 0.7276, 0.3653, 0.2118], ["S", "1a", 0.838, 0.2365, 0.6263], ["S", "1a", 0.9318, 0.8369, 0.4031]], "relaxed_in": "r²SCAN+rVV10", "starting_structure": "a calculated one from the Open Quantum Materials Database"}, "ground_state": {"method": "r²SCAN+rVV10", "program": "dft", "energy_above_hull_meV_per_atom": 7, "magnetic_order": "none"}, "notes_on_the_results": {"notes": ["Without the coupling, neither edge is a threefold level that lies clear of the other bands, so no split-off energy is given.", "Spins at the valence edge: the band's two branches lie 14 meV apart. The edge lies 0.172 Å⁻¹ from the zone-boundary point k = (0, 0.5, 0.5), where time reversal makes them meet, and 24 meV higher than the band there. That is more than the splitting, so the edge has been moved by something else, and no linear coefficient describes it. Close to that point the band's branches part by 2αk, with α of 0.15 eV Å roughly along [3 −1 −2] and next to nothing across it, which doesn't count as the edge's.", "Spins at the conduction edge: the band's two branches lie within 1 meV of each other. Near Γ they have no splitting that is linear in k, or one with a coefficient under 0.05 eV Å. The fit gives about 0.008, which is too small to be resolved here."]}, "run_times": {"this_property": ["r²SCAN single point (12 atoms, 36 k-points): 14 s on 4 vCPUs (Intel Xeon).", "r²SCAN single point (12 atoms, 120 k-points): 21 s on 16 vCPUs (Intel Xeon).", "r²SCAN single point with band energies (12 atoms, 36 k-points, bands at 131 k-points): 21 s on 16 vCPUs (Intel Xeon).", "r²SCAN single point with band energies, 2 runs (12 atoms, 36 k-points): 28 s (bands at 15 k-points) and 31 s (bands at 23 k-points) on 4 vCPUs (Intel Xeon).", "r²SCAN+SOC single point with band energies (12 atoms, 36 k-points, with a search for the band edges over many further k-points): 90 s on 16 vCPUs (Intel Xeon).", "Together these used 40 vCPU-minutes."]}}